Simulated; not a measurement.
{"step": "CH2NH2* → CHNH2* + H*", "face": "RuAl(100)", "about": "Part of a network of reactions for the thermal atomic layer deposition of RuAl on itself. The slab was cut from the crystal at rev-vdW-DF2's lattice (a = 2.993 Å), and is 8.8 Å thick, with its lowest 57% of atoms held and Al outermost. In rev-vdW-DF2 it had the lowest surface energy of 8 endings of 5 low-index faces that aren't polar, each in its smallest cell, at chemical potentials midway between those of the film's equilibria with its two neighbouring solids. In rev-vdW-DF2's tests of this slab with Cl, CO and an adatom, a finer k-mesh than the energies' moved an energy of adsorption by up to 0.02 eV (0.9%), a wider cell (where the site was the same) by 0.02 eV (0.9%), and more held layers by 0.02 eV (1.2%), where the percentages are of those energies' mean size.", "method": "Plane-wave PAW DFT in our DFT code. rev-vdW-DF2 made the structures and vibrations, from starts that learned potentials proposed, and r²SCAN+rVV10, optB88-vdW and RPBE are single points on those structures. optB88-vdW is close kin to rev-vdW-DF2, so their agreement shows little, and RPBE has no dispersion, so it binds large fragments too weakly. A star marks what is adsorbed. Each fragment is alone in its cell on a clean face, where a film that grows is crowded and rough. Energies are electronic, with no zero-point energy unless they say so. The slab is Al48Ru36, with its lowest 48 atoms held, in a cell of 1.07 nm² by 25 Å, with a dipole correction. Its k-mesh is 2×2 shifted for structures and 3×3 for energies, which are extrapolated from a Gaussian smearing of 0.2 eV. Each energy had a search for lower electronic states. rev-vdW-DF2's also tested for a magnet, and the other methods have spin only where it found one. Wavenumbers are with the slab held still, so by the reduced mass the stretch of a bond to one of its atoms is too low, by up to about half where that atom is much the lighter. Reactants and products are each at their lowest found, and apart, from runs that aren't among those timed here. Atoms count as bonded within 1.22 times the sum of their covalent radii plus 0.1 Å, and hollows of different stacking aren't told apart.", "search": "The learned potential PET-MAD began 18 scans and 40 guesses with the bonds half made, and refined the lowest, which it also tried at 24 other places. Another learned potential climbed from 32 copies of the lowest tops. DFT tried 4 of the lowest paths, and a lower one may exist. Moves between sites and conformers are taken to be faster than the step. One calculator jumped between all these structures, which is the likely cause of any warning on its trajectory's energy.", "known_errors": ["Against 15 barriers of small molecules on Ru, Rh, Ir and NiAl, derived from measurements (three are those of functionals that match molecular beams, one of them RPBE), the mean absolute error was 0.41 eV (46% of the mean size) in rev-vdW-DF2, 0.50 (55%) in r²SCAN+rVV10, 0.35 (39%) in optB88-vdW and 0.16 (18%) in RPBE. On average rev-vdW-DF2 put the 7 from the gas 0.56 eV (77%) too low, the 5 splittings on the surface 0.29 eV (31%) too low and the 3 recombinations 0.28 eV (22%) too high. In rev-vdW-DF2, 29 differences between them of over 0.2 eV (0.87 on average) were 58% off, and 86% had the right sign. So rev-vdW-DF2 missed our pass mark (0.2 eV and 25%, with differences under 50% off and 85% right in sign). RPBE met it. Trends between faces are barely tested. No measured case had a halogen, a precursor or a large ligand, or was on Mo or a silicide.", "A random 162 steps were searched again on PET-MAD alone, about three times as hard and from another seed. In rev-vdW-DF2 its top was over 0.1 eV lower (about 14% of a typical barrier) in 24, and that much higher in 11. Only 10 of the lower ones were converged saddles that lead to the products, and those were at most 0.5 eV lower.", "As a test of the program alone, VASP made r²SCAN+rVV10 single points on the same structures for 1099 steps of smaller fragments without spin. Its barriers differed from our DFT code's by a mean 0.004 eV (0.6% of their mean size), and by at most 0.03."], "outcome": "The top is a saddle that was converged on DFT's forces, with a negative curvature along its mode. DFT relaxations from its two sides gave the structures before and after it. Those could stop at 0.05 eV/Å, so either may be a shelf and no true minimum.", "top_above_the_reactants_eV": {"rev-vdW-DF2": 1.67, "r²SCAN+rVV10": 1.82, "optB88-vdW": 1.66, "RPBE": 1.63, "range": "0.19 eV, 11% of their mean size (0.16 eV without RPBE)"}, "reaction_energy_eV": {"rev-vdW-DF2": 1.13, "r²SCAN+rVV10": 1.22, "optB88-vdW": 1.13, "RPBE": 1.29, "range": "0.16 eV, 13% of their mean size (0.09 eV without RPBE)", "signs": "agree"}, "rates": {"about": "By transition-state theory, at kT/h over the highest in free energy of the top and the two sides, with no tunnelling, diffusion or count of equivalent paths. Where two fragments meet, a constant is per site, and is to be multiplied by both coverages. The adsorbate's atoms vibrate harmonically on a rigid slab, with imaginary modes and those under 50 cm⁻¹ raised to that, which understates the entropy of what is loosely bound.", "°C": [200, 300, 400], "forward": {"rev-vdW-DF2_zero_point_change_to_the_top_eV": -0.18, "rev-vdW-DF2_prefactor_over_the_top_at_300_°C_per_s": "2.7e+13", "log10_rate_constant_per_s": {"rev-vdW-DF2": [-2.6, 0.3, 2.3], "r²SCAN+rVV10": [-4.2, -1.0, 1.2], "optB88-vdW": [-2.4, 0.4, 2.4], "RPBE": [-2.1, 0.7, 2.6], "range": [2.1, 1.7, 1.4], "range_without_RPBE": [1.8, 1.4, 1.2]}}, "backward": {"rev-vdW-DF2_zero_point_change_to_the_top_eV": -0.02, "rev-vdW-DF2_prefactor_over_the_top_at_300_°C_per_s": "4.5e+13", "log10_rate_constant_per_s": {"rev-vdW-DF2": [8.0, 9.0, 9.8], "r²SCAN+rVV10": [7.4, 8.6, 9.4], "optB88-vdW": [8.2, 9.2, 9.9], "RPBE": [10.2, 10.8, 11.3], "range": [2.8, 2.2, 1.9], "range_without_RPBE": [0.8, 0.6, 0.5]}}}, "in_rev-vdW-DF2": {"apart": {"CH2NH2*": "C to 1 Al; N to 1 Al", "CHNH2*": "C to 2 Al and 1 Ru; N to 1 Al", "H*": "H to 1 Al"}, "along_the_path": {"before": {"eV_against_the_top_on_the_structures_mesh": -1.67, "parting_C1–H3_Å": 1.1, "bonded": "C to 1 Al; N to 1 Al"}, "top": {"eV_against_the_top_on_the_structures_mesh": 0.0, "parting_C1–H3_Å": 1.99, "bonded": "C to 1 Al; H to 1 Al"}, "after": {"eV_against_the_top_on_the_structures_mesh": -0.19, "parting_C1–H3_Å": 3.07, "bonded": "C to 1 Al; H to 1 Al"}}, "at_the_top": {"bonds_to_the_slab_Å": {"C1–Al(s)": [2.06], "H3–Al(s)": [1.7]}, "own_bonds_Å": {"C1–H2": 1.1, "C1–N4": 1.33, "N4–H5": 1.02, "N4–H6": 1.02}, "bader_charge_e": -0.91, "bader_charges_e": {"C1": 0.08, "H2": 0.03, "H3": -0.63, "N4": -1.14, "H5": 0.39, "H6": 0.37}, "work_function_eV": {"clean": 3.36, "with_it": 2.81}, "largest_move_of_a_slab_atom_Å": 0.21, "wavenumbers_cm-1": "465i 74 98 237 272 419 502 604 649 960 1040 1304 1348 1449 1600 3015 3330 3463", "structure_Å": "C1 0.00 0.00 2.18; H2 0.25 0.95 2.67; H3 -1.68 1.02 1.84; N4 -0.23 -0.97 3.05; H5 -0.36 -0.82 4.05; H6 -0.43 -1.92 2.70; Al(s) 0.34 -0.31 0.17; Al(s) -2.07 1.28 0.21"}}, "run_times": ["a search for a fragment's poses with the learned potential PET-MAD (90 atoms): 167 s on 16 vCPUs (AMD EPYC).", "a search for a step's saddles with the learned potential PET-MAD (90 atoms): 1,483 s on 16 vCPUs (AMD EPYC).", "rev-vdW-DF2 search for a saddle and its ends in our DFT code, with the learned potential PET-MAD choosing the steps, 2 runs (90 atoms): 738 to 778 s each on 16 vCPUs (AMD EPYC).", "rev-vdW-DF2 relaxation of a slab in our DFT code (84 atoms): 28 s on 16 vCPUs (AMD EPYC).", "rev-vdW-DF2 single point on a slab in our DFT code, with a search for lower electronic states, 3 runs (84 to 90 atoms): 19 to 323 s each on 16 vCPUs (AMD EPYC).", "r²SCAN+rVV10 single point on a slab in our DFT code, with a search for lower electronic states, 2 runs (84 to 90 atoms): 89 to 213 s each on 16 vCPUs (AMD EPYC).", "optB88-vdW single point on a slab in our DFT code, with a search for lower electronic states, 2 runs (84 to 90 atoms): 42 to 76 s each on 16 vCPUs (AMD EPYC).", "RPBE single point on a slab in our DFT code, with a search for lower electronic states, 2 runs (84 to 90 atoms): 21 to 53 s each on 16 vCPUs (AMD EPYC).", "searches for saddles and their ends with a learned potential, and not DFT (90 atoms): 7 s on one shared H100.", "rev-vdW-DF2 force constants of an adsorbate by finite differences in our DFT code (90 atoms): 583 s on 16 vCPUs (AMD EPYC)."]}